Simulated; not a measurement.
{"formula": "CoNi2Ga4", "space_group": "I4/mmm", "property": "Bader charges", "method": {"name": "r²SCAN, with Bader's analysis of the density", "program": "our DFT code", "known_error": "In our tests on over 100 crystals, our DFT code's and VASP's mean charges of an element differed by 0.01 e in the median, and by about 0.3 e at most, in perchlorates, where our DFT code's match a calculation with all the electrons."}, "notes": ["A Bader charge is not an oxidation state: in a salt it's usually smaller, and in an alloy it also counts how the atoms share the space.", "Our own script averages the atoms' charges, and gives any maximum of the density on a bond between two like atoms of a non-metal or metalloid to those atoms.", "Electrons between the atoms, as in an electride, count as an atom's unless the density has a maximum there.", "The remaining notes are on the crystal's structure and ground state.", "r²SCAN puts the magnetic metals Cr, Fe and Co too low in energy beside many of their compounds, so one that has been made can seem unstable, most of all where that element is among its competing phases.", "r²SCAN can give a metal moments that are too large, or that the real one lacks, and can choose the wrong order."], "structure": {"cell": {"a": 5.611, "c": 5.864}, "sites": [["Co", "2a", 0, 0, 0], ["Ni", "4c", 0, 0.5, 0], ["Ga", "8f", 0.25, 0.25, 0.25]], "relaxed_in": "r²SCAN", "starting_structure": "a calculated one from the Alexandria database"}, "values": {"mean_charges_e": {"Co": -0.3, "Ni": -0.4, "Ga": 0.27}, "mean_basin_volumes_Å3": {"Co": 12.4, "Ni": 12.8, "Ga": 13.6}}, "ground_state": {"method": "r²SCAN", "program": "our DFT code", "energy_above_hull_meV_per_atom": 84, "magnetic_order": "ferromagnetic"}, "run_times": {"this_property": ["Our DFT code, r²SCAN single point with Bader charges (7 atoms, 1,536 k-points, spin-polarised): 59 s on 4 vCPUs (AMD EPYC)."]}}